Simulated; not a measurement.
{"formula": "In2IrO6", "space_group": "P4_2/mnm", "property": "surface energy and band edges", "of": {"face": "(1 0 0)", "termination": "O, with 2 O at 0.16 Å beneath it as cut"}, "method": {"name": "r²SCAN on a slab, with HSE06 for the band edges that are marked so", "program": "dft", "known_error": "Magnets with a gap are untested, and on ten faces of other crystals ionisation energies were on average 0.8 eV too low in r²SCAN and 0.4 eV off in HSE06, and up to 1.7 and 1.1 too low."}, "notes": ["The slab was started in the crystal's magnetic order, and no other was tried at the face.", "The band edges given are the crystal's own.", "The surface stress is rough: in our test on one face of a metal, it went from 0.8 to 1.9 N/m with the mesh and the thickness.", "The moments are sizes, for each element's outermost atoms, however deep those lie. Each is within a sphere whose radius is about 0.4 of its atom's shortest bond, so a change in that bond at the face changes the value by that alone.", "The cut breaks 8.6 In–O (2.10 to 2.11 Å) and 4.3 Ir–O (1.87 Å) bonds per nm², for the two new faces together.", "The slab's atoms weren't shaken in DFT, so any distortion that orders the orbitals at the face may have been missed. In our tests with a U on six faces whose ions have a choice of orbitals, shaking lowered two surface energies, by 12 and 23%.", "The slab is bare and stoichiometric. A learned potential (PET-OMat) chose its cut and starting positions, from which r²SCAN relaxed it, with its middle held. A reconstruction may have been missed.", "The values leave out spin–orbit coupling.", "The remaining notes are on the crystal's structure and ground state.", "The magnetic orders were compared without spin–orbit coupling, which is strong on Ir, and can change which is lowest.", "r²SCAN can choose the wrong magnetic order, or give one to a crystal that really has none."], "caution": "Some of these results are doubtful; see the notes after them.", "values": {"surface_energy_J_per_m2": 1.22, "ionisation_energy_eV": 7.05, "electron_affinity_eV": 6.94, "ionisation_energy_hse06_eV": 8.64, "electron_affinity_hse06_eV": 7.45, "work_function_eV": 6.96, "gap_at_face_eV": 0.0, "tensile_surface_stress_averaged_over_directions_N_per_m": 0.1, "outer_atoms_move_out_from_slab_middle_A": {"O": 0.16}, "moment_within_spheres_of_topmost_atoms_μB": {"Ir": 0.21}, "their_moment_within_spheres_in_the_crystal_μB": {"Ir": 0.35}}, "structure": {"cell": {"a": 4.741, "c": 9.828}, "sites": [["In", "4e", 0, 0, 0.3317], ["Ir", "2a", 0, 0, 0], ["O", "4f", 0.2787, 0.2787, 0], ["O", "8j", 0.3131, 0.3131, 0.3476]], "relaxed_in": "r²SCAN", "starting_structure": "a calculated one from the Alexandria database", "slab": {"atoms": 180, "thickness_A": 23.7, "surface_cell": {"a": 9.48, "b": 9.83, "gamma": 90.0}}}, "ground_state": {"method": "r²SCAN", "program": "dft", "energy_above_hull_meV_per_atom": 62, "magnetic_order": "antiferromagnetic"}, "notes_on_the_results": {"notes": ["Relaxing moves O atoms by up to 1.5 Å, so the values are of a face that has rearranged, and may no longer end as it was cut.", "The slab has next to no gap. That may be because its faces have states of their own, but also because its d or f electrons have filled other orbitals than in the crystal, so all its values are doubtful.", "HSE06 was run on a mesh that is coarse for a slab with no gap, so its band edges are less sure.", "HSE06 changes the step in potential across the face by 0.7 eV, far more than usual, so its band edges are less sure.", "The remaining notes are on the crystal's structure and ground state.", "The ground state's band edges weren't searched for again with spin–orbit coupling, so its gap with that may be too wide.", "Without a U, the gap in r²SCAN of a compound with moments on an open d shell can be several times too narrow."]}, "run_times": {"this_property": ["The learned potential PET-OMat, first guess at the structure, which DFT may not use (36 atoms): 11 s on 4 vCPUs (AMD EPYC).", "The learned potential PET-OMat, screening and relaxations of candidate slabs, 6 runs: from 8 s (at most 96 atoms) to 19 min (at most 200 atoms, 9 faces) on 16 vCPUs (AMD EPYC), summing to 30 min.", "r²SCAN relaxation in a fixed cell, 9 runs (spin-polarised, cell with vacuum): from 1.8 min (72 atoms, 12 k-points, 7 steps) to 16 min (108 atoms, 16 k-points, 10 steps) on 16 vCPUs (AMD EPYC), summing to 81 min.", "r²SCAN relaxation in a fixed cell (180 atoms, 16 k-points, spin-polarised, cell with vacuum, 7 steps): 12 min on 32 vCPUs (AMD EPYC).", "r²SCAN single point, 11 runs (spin-polarised): from 41 s (72 atoms, 9 k-points, cell with vacuum) to 16 min (180 atoms, 30 k-points, cell with vacuum) on 16 vCPUs (AMD EPYC), summing to 57 min.", "r²SCAN single point (180 atoms, 36 k-points, spin-polarised, cell with vacuum): 21 min on 32 vCPUs (Intel Xeon).", "HSE06 single point with band energies (36 atoms, 3×3×3 k-mesh, bands at 6 k-points, spin-polarised): 53 s on 32 vCPUs (AMD EPYC).", "r²SCAN single point with band energies, 3 runs (spin-polarised): from 8 s (36 atoms, 3×3×3 k-mesh, bands at 1 k-point) to 22 min (180 atoms, 30 k-points, bands at 14 k-points, cell with vacuum) on 16 vCPUs (AMD EPYC), summing to 23 min.", "r²SCAN single point with band energies (180 atoms, 36 k-points, bands at 14 k-points, spin-polarised, cell with vacuum): 31 min on 32 vCPUs (Intel Xeon).", "HSE06 single point, 2 runs (spin-polarised, cell with vacuum): 20 min (72 atoms, 9 k-points) and 33 min (108 atoms, 6 k-points) on 16 vCPUs (AMD EPYC).", "HSE06 single point (108 atoms, 9 k-points, spin-polarised, cell with vacuum): 18 min on 32 vCPUs (AMD EPYC).", "Together these used 110 vCPU-hours.", "These runs were for 3 cuts of its faces together."]}}